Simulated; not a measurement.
{"formula": "Y6GeAs2Te3", "space_group": "C2/m", "property": "relaxed structure and formation energy", "method": {"name": "r²SCAN+rVV10", "program": "dft"}, "notes": ["A learned potential took the relaxation's first steps, and DFT finished it. No distortion of lower symmetry was looked for, except any that an order of spins or orbitals brings, so the crystal may be unstable against one.", "The values with spin–orbit coupling rest on a further run, with no atom moved. All the others leave it out.", "The hull is built from a list of measured and predicted phases of these elements, in the same method. Most of those were relaxed by a learned potential and then loosely by DFT, which in a few left the potential's cell as it was.", "In our tests the cohesive energies of 22 transition metals missed by 0.4 eV per atom on average, and a compound carries its elements' errors in proportion.", "The states at the Fermi level are averaged over about 0.1 eV.", "A label such as Y1 counts that element's sites, in the structure's order."], "values": {"formation_energy_eV_per_atom": -1.672, "energy_above_hull_meV_per_atom": 4, "cohesive_energy_eV_per_atom": 5.32, "band_gap_eV": 0.0, "states_at_fermi_level_per_eV_per_atom": 0.33, "unenhanced_sommerfeld_coefficient_mJ_per_K2_per_mol_of_atoms": 0.78, "density_g_per_cm3": 5.86, "volume_Å3_per_atom": 26.87, "magnetic_order": "none", "formation_energy_with_spin_orbit_eV_per_atom": -1.668, "band_gap_with_spin_orbit_eV": 0.0, "states_at_fermi_level_with_spin_orbit_per_eV_per_atom": 0.33, "dimensions_of_bonding": 3, "is_polar": false, "nearest_neighbours_Å": {"Y–Ge": 2.85, "Y–As": 2.87, "Y–Te": 3.12}, "neighbours": {"Y1": "1 Ge at 2.85 Å, 2 As at 2.89 Å and 3 Te at 3.13 Å", "Y2": "3 As at 2.87 Å and 3 Te at 3.12 Å [YAs₃Te₃ octahedron, angles 85 to 94°]", "Y3": "2 Ge at 2.87 Å, 1 As at 2.90 Å and 3 Te at 3.13 Å", "Ge": "6 Y (2 at 2.85 and 4 at 2.87 Å) [octahedron, angles 86 to 94°]", "As": "6 Y (3 at 2.87, 2 at 2.89 and 1 at 2.90 Å)", "Te1 and Te2": "6 Y at 3.12 to 3.13 Å"}, "shortest_distances_of_other_pairs_Å": {"Y–Y": 3.9}, "lowest_mixture_of_other_formulas": [{"formula": "Y4GeAsTe2", "space_group": "P2/m", "share_of_atoms": 0.667, "formation_energy_eV_per_atom": -1.621, "structure_is_from": "Alexandria"}, {"formula": "Y2AsTe", "space_group": "P6_3/mmc", "share_of_atoms": 0.333, "formation_energy_eV_per_atom": -1.787, "structure_is_by_analogy": true}], "energy_above_that_mixture_meV_per_atom": 4}, "structure": {"cell": {"a": 18.572, "b": 4.2, "c": 8.545, "beta": 104.66}, "sites": [["Y", "4i", 0.1584, 0, 0.0985], ["Y", "4i", 0.1733, 0, 0.5667], ["Y", "4i", 0.4944, 0, 0.769], ["Ge", "2a", 0, 0, 0], ["As", "4i", 0.3329, 0, 0.6657], ["Te", "2c", 0, 0, 0.5], ["Te", "4i", 0.3321, 0, 0.167]], "relaxed_in": "r²SCAN+rVV10", "before_relaxation": {"source": "a guess, made by putting other elements into a known structure and scaling its cell", "space_group": "C2/m", "cell": {"a": 18.687, "b": 4.232, "c": 8.585, "beta": 104.57}, "sites": [["Y", "4i", 0.1603, 0, 0.0962], ["Y", "4i", 0.1721, 0, 0.5694], ["Y", "4i", 0.495, 0, 0.7648], ["Ge", "2a", 0, 0, 0], ["As", "4i", 0.3326, 0, 0.6652], ["Te", "2c", 0, 0, 0.5], ["Te", "4i", 0.3327, 0, 0.1671]]}}, "notes_on_the_results": {"notes": ["Through its 2 As and 3 Te, Y1 shares edges with 8 Y, and corners with 9 Y (Y–As/Te–Y 83 to 179°). Through its 3 As and 3 Te, Y2 shares edges with 12 Y, and corners with 6 Y (Y–As/Te–Y 179 to 180°). Through its 1 As and 3 Te, Y3 shares edges with 5 Y, and corners with 10 Y (Y–As/Te–Y 83 to 180°). That count leaves out Ge.", "The formation energy is relative to hcp Y (ferromagnetic in r²SCAN+rVV10, unlike the real metal; the moments lower that metal by about 40 meV per Y atom), diamond Ge, grey As and trigonal Te.", "Another structure of this formula, one from Alexandria in space group C2/m too, lies 4 meV per atom below the crystal, which counts as a tie, and has nearly the same volume.", "No lower state came from starting with parallel spins."], "on_the_method": {"known_error": "On compounds with a large volume per atom in our tests, it missed measured formation enthalpies by 0.06 eV per atom and volumes by 1.7% on average. Its competing phases and elements may have used any of our builds. Put on one zero, their energies agreed within 0.13 meV per atom in nine of ten, but about one magnetic run in fifty ended in another state."}}, "run_times": {"relaxation_and_ground_state": ["The learned potential PET-MAD, first guess at the structure, which DFT may not use (12 atoms): 21 s on 4 vCPUs (AMD EPYC).", "r²SCAN+rVV10 single point (12 atoms, 36 k-points, spin-polarised): 34 s on 4 vCPUs (Intel Xeon).", "r²SCAN+rVV10 single point, 4 runs (12 atoms): from 9 s (108 k-points, light settings) to 22 s (108 k-points, spin-polarised, light settings) on 16 vCPUs (Intel Xeon), summing to 67 s.", "r²SCAN+rVV10 relaxation (12 atoms, 135 k-points, 5 steps): 8 s on 16 vCPUs (AMD EPYC).", "r²SCAN+rVV10 single point with band energies (12 atoms, 160 k-points, bands at 225 k-points): 44 s on 16 vCPUs (Intel Xeon).", "r²SCAN+rVV10 single point with density of states (12 atoms, 80 k-points, 640-point k-mesh for the density of states): 28 s on 16 vCPUs (Intel Xeon).", "r²SCAN+rVV10+SOC single point with density of states (12 atoms, 80 k-points, 640-point k-mesh for the density of states): 92 s on 16 vCPUs (Intel Xeon).", "Together these used 67 vCPU-minutes."]}}